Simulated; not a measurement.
{"formula": "Y3Co7Zn2", "space_group": "R-3m", "property": "magnetocrystalline anisotropy and orbital moments", "method": {"name": "r²SCAN with spin–orbit coupling, in the projected form, by second variation, summed by tetrahedra, without the spins' canting", "program": "dft", "known_error": "On 20 ferromagnetic metals in our tests, given their measured structures and orders, it had the measured easy direction for 16 and the anisotropy constant within a factor of two for 10, but another order can reverse its sign. r²SCAN has no unique form for spins that can tilt. On 60 random magnets with small cells, in the DFT code but with smearing, older PAW data and coarser k-meshes, the spin–orbit part in its multicollinear form, which we trust less, differed from the projected form's by a median of 21%, and had the other sign for 6."}, "notes": ["The anisotropy field is 2K/M, the magnetic hardness is √(K/μ₀M²), and the bound on the energy product is for a coercivity as large as that field.", "The anisotropy is for 0 K, and includes the dipolar energy. We haven't tested the orbital moments against measurements.", "An element's sites are numbered as they come in the structure.", "The remaining notes are on the crystal's structure and ground state.", "r²SCAN puts the magnetic metals Cr, Fe and Co too low in energy beside many of their compounds, so one that has been made can seem unstable, most of all where that element is among its competing phases.", "r²SCAN can give a metal moments that are too large, or that the real one lacks, and can choose the wrong order."], "structure": {"cell": {"a": 5.015, "c": 25.058}, "sites": [["Y", "3a", 0, 0, 0], ["Y", "6c", 0, 0, 0.14], ["Co", "3b", 0, 0, 0.5], ["Co", "18h", 0.168, 0.832, 0.2508], ["Zn", "6c", 0, 0, 0.3326]], "relaxed_in": "r²SCAN", "starting_structure": "a calculated one from the Alexandria database"}, "values": {"anisotropy_constant_MJ_per_m3": 0.22, "anisotropy_energy_meV_per_magnetic_atom": 0.036, "easy_axis": "c", "direction_is_clear_of_the_k_point_error": true, "anisotropy_field_T": 0.98, "magnetic_hardness_parameter": 0.92, "bound_on_the_energy_product_kJ_per_m3": 66, "spin_magnetisation_T": 0.57, "orbital_moments_μB": {"spins along c": {"Y1": -0.01, "Y2": -0.01, "Co1": 0.098, "Co2": 0.084, "Zn": 0.0}, "spins along a": {"Y1": -0.013, "Y2": -0.014, "Co1": 0.097, "Co2": 0.078, "Zn": -0.002}}}, "ground_state": {"method": "r²SCAN", "program": "dft", "energy_above_hull_meV_per_atom": 51, "magnetic_order": "ferromagnetic"}, "notes_on_the_results": {"notes": ["Spin–orbit coupling is added to the collinear state by second variation. In r²SCAN the spin moments within atomic spheres are Y1 −0.20, Y2 −0.26, Co1 1.65, Co2 1.68, Zn −0.05 μB.", "The easy axis is c. Spins at right angles to it, along a, cost 0.0364 meV per magnetic atom more, so K = 0.224 MJ/m³, to within about 0.019 from the k-points and how they are summed.", "In meV per magnetic atom, the energy along a less that along c is made of +0.050 from spin–orbit coupling in second variation with smearing, −0.006 from removing the smearing and −0.007 from the dipolar fields between the atoms (without a sample's shape). Half the change in each element's spin–orbit energy is Y −0.002, Co +0.065, Zn −0.013. That splits what two elements cause together equally between them, and would add up to the first part if second order were exact.", "Orbital moments are means over a site's atoms, projected on orthogonalised (Löwdin) atomic orbitals, in second variation, and positive where parallel to the atom's spin.", "The dipolar part is summed over the spin density of the run without spin–orbit coupling. It leaves out each atom's field on itself, taking an atom to be all the points that lie nearest to it. With touching spheres as the atoms, it would be −0.006 meV per magnetic atom, in place of −0.007.", "In its projected form, r²SCAN sees the spin density only along the direction that is being tested, so a tilt of the spins away from that direction has no exchange field. Symmetry lets the spins cant when they lie along some of these directions. The projected form leaves out the energy of that canting, which can exceed the whole anisotropy, and reverse its sign.", "The finest k-mesh has 2,048 points. The directions' energies are summed on it by tetrahedra, which have no smearing but converge more slowly with the k-mesh. The density, the spin and orbital moments and the elements' shares have a Gaussian smearing of 0.1 eV. The PAW data and the cutoff, of 561 eV, are the defaults of the DFT code."]}, "run_times": {"this_property": ["r²SCAN single point (12 atoms, 256 k-points, spin-polarised): 56 s on 4 vCPUs (Intel Xeon).", "NumPy and SciPy, dipolar sum over the spin density: 11 s on 4 vCPUs (Intel Xeon).", "r²SCAN single point with force-theorem magnetic anisotropy, continued from the converged state (12 atoms, 256 k-points, 2,048-point k-mesh for the non-self-consistent bands, spin-polarised): 7.8 min on 4 vCPUs (Intel Xeon).", "Together these used 36 vCPU-minutes."]}}